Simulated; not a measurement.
{"formula": "C7H14MnO12", "space_group": "P-1", "property": "band gap", "method": {"name": "HSE06, without phonons or spin–orbit coupling", "program": "dft", "known_error": "In our tests on eight chalcogenides of divalent manganese, HSE06 missed the measured gap by 0.3 eV on average, and was about 1 eV too narrow in the one oxide."}, "notes": ["Excitations within a partly filled d shell can absorb light far below this gap.", "Coordinates of k are in the reciprocal axes of the conventional cell.", "The remaining notes are on the crystal's structure and ground state.", "r²SCAN+U+rVV10 can choose the wrong magnetic order, or give one to a crystal that really has none."], "values": {"band_gap_eV": 3.1, "gap_type": "direct", "valence_top_at": "zone-boundary point k = (0, 0, 0.5)", "conduction_bottom_at": "zone-boundary point k = (0, 0, 0.5)", "least_direct_gap_eV": 3.1, "sizes_of_the_largest_moments_within_atomic_spheres_μB": {"Mn": 4.25}}, "structure": {"cell": {"a": 7.249, "b": 9.976, "c": 10.147, "alpha": 61.63, "beta": 76.85, "gamma": 69.09}, "sites": [["Mn", "2i", 0.1811, 0.2403, 0.132], ["H", "2i", -0.0082, 0.8358, 0.2084], ["H", "2i", 0.0234, 0.9619, 0.6694], ["H", "2i", 0.0694, 0.8337, 0.6113], ["H", "2i", 0.1389, 0.8601, 0.9667], ["H", "2i", 0.2657, 0.9935, 0.0465], ["H", "2i", 0.2821, 0.5494, 0.6273], ["H", "2i", 0.2668, 0.7057, 0.7947], ["H", "2i", 0.3606, 0.8388, 0.9483], ["H", "2i", 0.3582, 0.1681, 0.3947], ["H", "2i", 0.4021, 0.9235, 0.18], ["H", "2i", 0.4091, 0.4375, 0.9133], ["H", "2i", 0.4058, 0.3077, 0.8679], ["H", "2i", 0.4728, 0.0369, 0.3389], ["H", "2i", 0.4854, 0.6893, 0.7932], ["C", "2i", 0.06, 0.58, 0.1485], ["C", "2i", 0.078, 0.7248, 0.2901], ["C", "2i", 0.1279, 0.7187, 0.4222], ["C", "2i", 0.126, 0.5897, 0.2731], ["C", "2i", 0.2368, 0.5644, 0.5254], ["C", "2i", 0.2778, 0.4358, 0.4987], ["C", "2i", 0.3808, 0.267, 0.6039], ["O", "2i", 0.0037, 0.7102, 0.0362], ["O", "2i", 0.0542, 0.8462, 0.705], ["O", "2i", 0.0759, 0.839, 0.4471], ["O", "2i", 0.0579, 0.4465, 0.1704], ["O", "2i", 0.2336, 0.9213, 0.9313], ["O", "2i", 0.2233, 0.4465, 0.3749], ["O", "2i", 0.299, 0.0178, 0.1202], ["O", "2i", 0.388, 0.1486, 0.3048], ["O", "2i", 0.3933, 0.6262, 0.8304], ["O", "2i", 0.4064, 0.3255, 0.9547], ["O", "2i", 0.4006, 0.16, 0.566], ["O", "2i", 0.4361, 0.2507, 0.7205]], "relaxed_in": "r²SCAN+U+rVV10 (U = 1.7 eV on Mn)", "starting_structure": "a measured one from the Crystallography Open Database"}, "ground_state": {"method": "r²SCAN+U+rVV10", "program": "dft", "energy_above_hull_meV_per_atom": 110, "band_gap_eV": 2.01, "magnetic_order": "antiferromagnetic"}, "notes_on_the_results": {"notes": ["The valence bands are as high at the zone-boundary point k = (0.5, 0.5, 0), to within 0.01 eV.", "The remaining notes are on the crystal's structure and ground state.", "Its volume ends 5% smaller than in the measured structure from which it began. The calculation leaves out thermal and zero-point expansion."]}, "run_times": {"this_property": ["HSE06 single point with band energies (68 atoms, 12 k-points, bands at 6 k-points, spin-polarised): 2.6 min on 32 vCPUs (Intel Xeon)."]}}